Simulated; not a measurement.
{"formula": "Pd3PtSe8", "space_group": "R-3m", "property": "Bader charges", "method": {"name": "r²SCAN+rVV10, with Bader's analysis of the density", "program": "our DFT code", "known_error": "In our tests on over 100 crystals, our DFT code's and VASP's mean charges of an element differed by 0.01 e in the median, and by about 0.3 e at most, in perchlorates, where our DFT code's match a calculation with all the electrons."}, "notes": ["A Bader charge is not an oxidation state: in a salt it's usually smaller, and in an alloy it also counts how the atoms share the space.", "Our own script averages the atoms' charges, and gives any maximum of the density on a bond between two like atoms of a non-metal or metalloid to those atoms.", "Electrons between the atoms, as in an electride, count as an atom's unless the density has a maximum there.", "The values leave out spin–orbit coupling."], "structure": {"cell": {"a": 7.365, "c": 16.943}, "sites": [["Pd", "9d", 0.5, 0, 0.5], ["Pt", "3b", 0, 0, 0.5], ["Se", "6c", 0, 0, 0.2451], ["Se", "18h", 0.1661, 0.8339, 0.5785]], "relaxed_in": "r²SCAN+rVV10", "starting_structure": "a calculated one from the Alexandria database"}, "values": {"mean_charges_e": {"Pd": 0.31, "Pt": 0.19, "Se": -0.14}, "mean_basin_volumes_Å3": {"Pd": 15.4, "Pt": 17.4, "Se": 25.2}}, "ground_state": {"method": "r²SCAN+rVV10", "program": "our DFT code", "energy_above_hull_meV_per_atom": 32, "magnetic_order": "none"}, "notes_on_the_results": {"notes": ["The remaining notes are on the crystal's structure and ground state.", "The crystal's relaxation began in space group C2/m with 12 atoms in the primitive cell, and ended within 0.03 Å of the higher symmetry of space group R-3m."]}, "run_times": {"this_property": ["Our DFT code, r²SCAN+rVV10 single point with Bader charges (12 atoms, 7×7×7 k-mesh): 21 s on 16 vCPUs (AMD EPYC)."]}}